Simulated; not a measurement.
{"material": "amorphous SiO₂/largely crystalline HfO₂ with an oxide layer of 75% V and 25% Ti", "family": "dipole layers between amorphous silica and largely crystalline hafnia", "design": {"dopant": "V", "codopant": "Ti", "share": 25}, "added_cations_1e14_per_cm2": {"Ti": 1.81, "V": 5.44}, "method": "Learned potentials made this structure. NEP89 quenched the two films, and PET-MAD relaxed them, and then, with every mass set to 25 u, melted the middle of the stack at 5000 K, held it at 3200 K for 4.5 ps, cooled it to 1400 K in 9 ps and then to 100 K, and relaxed it. r²SCAN at 500 eV (PAW, Γ point, dipole correction) then relaxed it for up to 12 steps, towards 0.12 eV/Å. Atoms tagged 0 stayed where the potentials put them, and those tagged 2 moved as one body. The undoped stacks' and crystalline oxides' values were calculated beforehand in the DFT code, with the same PAW files. A threshold shift is the vacuum step of a blank, which is the same stack with a layer of HfO₂, less this stack's.", "check_against_measurements": "This method missed its check: for six elements, differences between mean shifts were 0.32 V off, where 0.25 was allowed and predicting no change gives 0.44. That supports a large change's direction, and not its size. The other quantities are unchecked. Measured with Ti alone, in other stacks: about +0.25 V for 1 nm of its oxide (Maeng et al., Applied Physics Letters 96, 082905, 2010). No measured shift was compared for V.", "limits": "There is no silicon channel, gate metal or fixed charge, and the layer was put at the interface by hand. The potentials have no explicit long-range electrostatics. PET-MAD's energies favour large dipoles more than r²SCAN's do, so it probably exaggerates differences between layers. The slab's free faces can set its gap. The melt's height is fixed by an assumed volume for each oxide, which the added thickness mostly repeats.", "note": "This is one small glass. Its step scatters from glass to glass by 0.6 to 1.2 V, depending on the layer, so only the mean of many is a prediction. A state's shares are as the DFT code divides it among the atoms, and another division would give other shares.", "zero_of_the_shifts": "The blank only adds HfO₂ to HfO₂, which should shift nothing, yet its vacuum step lies 0.26 ± 0.05 V from that of the stack with no layer, for an unknown cause. So the zero of these shifts is unsure by about that much, and those from the blank were mostly more negative than the measured ones. This layer's mean shift is negative from the blank and positive from the stack with no layer, so the calculation doesn't show which way it moves a threshold.", "threshold_shift_of_all_cells_V": {"mean": -0.222, "standard_error": 0.061, "cells": 125, "mean_from_the_stack_with_no_layer": 0.061}, "r2SCAN": {"vacuum_step_hafnia_less_silica_eV": -1.305, "slab_gap_eV": 1.956, "highest_filled_state_shares": {"O": 0.95, "Si": 0.01, "Hf": 0.03, "Ti": 0.0, "V": 0.01}, "lowest_empty_state_shares": {"O": 0.25, "Si": 0.0, "Hf": 0.03, "Ti": 0.02, "V": 0.7}, "threshold_shift_V": -0.109, "largest_force_left_eV_per_angstrom": 0.103, "dopants": {"Ti": {"effective_coordination_number": 4.26, "oxygen_bond_angstrom": 1.863, "share_of_its_oxygens_on_Si": 0.3, "share_of_its_oxygens_on_Hf": 0.5}, "V": {"effective_coordination_number": 4.02, "oxygen_bond_angstrom": 1.744, "share_of_its_oxygens_on_Si": 0.36, "share_of_its_oxygens_on_Hf": 0.4}}, "Si_O_Si_bridges": 40, "oxygens_on_one_Si": 16, "O_O_bonds": 0}, "structure_from_the_learned_potentials": {"cell_angstrom": [10.5, 10.5, 30.0], "elements": "O O O O O Si Si O Si Si Si O Si Si O O O Si O Si Si O O Si Si Si O O O O O Si O O O O O O O O Si O O O Si O O O O O O O O Si O O O Si Si O Si Si Si O Si O Si O O O O O Hf O O O Hf O Hf O O O O O O O Hf O O O Hf Hf O O O O Hf O O O O O O Hf Hf O Hf O Hf O O Hf O O Hf Hf O O Hf O Hf O Hf O Hf O Hf O O Hf O Hf O O Hf O O O O O O O Hf Hf O O Ti O V O O Ti O O O V O O O O O O O O V O V V O O V", "tags": "101011000000111100101101001100010011001110100001010111001011010010110110211222221212112212212221212111111112222111222112211211122212121221211211111111111111111111111111111", "positions_angstrom": [[9.053, 7.716, 10.02], [6.463, 9.793, 5.425], [9.135, 8.69, 14.379], [7.145, 3.904, 5.806], [4.171, 4.037, 18.967], [9.399, 0.748, 9.212], [5.062, 9.721, 6.263], [4.737, 3.018, 6.349], [2.286, 0.317, 6.343], [1.471, 7.931, 7.612], [6.609, 5.971, 8.698], [3.157, 4.156, 8.079], [10.328, 5.088, 14.083], [10.488, 9.38, 14.957], [1.148, 8.16, 9.156], [3.314, 3.975, 15.398], [5.326, 6.929, 8.324], [5.747, 4.28, 6.541], [0.607, 5.595, 12.761], [3.699, 2.698, 7.539], [10.465, 8.479, 10.2], [2.905, 1.824, 13.7], [3.79, 0.089, 5.707], [2.908, 2.426, 15.214], [8.681, 3.822, 6.374], [6.807, 9.943, 8.692], [10.069, 10.055, 10.083], [7.677, 7.756, 12.244], [4.597, 8.189, 6.153], [6.177, 4.528, 8.092], [0.676, 4.201, 8.718], [4.305, 2.495, 10.313], [8.748, 3.639, 7.994], [8.982, 10.395, 5.486], [8.841, 5.757, 14.336], [6.849, 6.273, 10.268], [1.889, 9.407, 7.054], [8.011, 6.479, 7.977], [9.934, 2.115, 9.873], [7.738, 0.707, 9.194], [2.171, 4.428, 9.444], [4.516, 2.015, 8.758], [1.139, 8.46, 14.256], [9.978, 0.842, 7.702], [9.97, 1.032, 6.086], [5.452, 10.163, 7.802], [8.366, 7.775, 5.663], [2.881, 3.309, 10.422], [2.732, 6.909, 7.359], [0.615, 7.887, 11.541], [0.962, 0.732, 5.479], [2.769, 7.218, 12.752], [4.165, 1.259, 11.36], [1.562, 6.588, 11.87], [9.45, 2.54, 5.727], [2.49, 1.681, 7.216], [6.861, 7.475, 14.75], [7.912, 9.303, 6.004], [7.566, 7.71, 10.646], [6.689, 8.94, 9.985], [9.066, 6.73, 6.718], [7.707, 8.406, 13.722], [4.341, 6.862, 7.014], [4.889, 5.607, 6.109], [3.994, 0.897, 12.938], [9.337, 5.275, 6.036], [9.714, 3.61, 9.285], [3.979, 7.563, 15.092], [0.046, 7.358, 7.048], [2.007, 5.726, 10.472], [8.75, 4.224, 10.478], [7.828, 9.237, 7.638], [9.64, 9.391, 23.035], [10.489, 0.437, 14.432], [9.516, 0.611, 18.948], [0.252, 0.641, 22.756], [6.971, 7.64, 24.126], [5.82, 2.391, 24.565], [4.38, 2.389, 23.046], [3.012, 9.382, 24.508], [4.241, 9.425, 20.768], [0.568, 5.891, 24.571], [4.056, 0.785, 18.937], [5.82, 5.894, 24.565], [2.91, 6.244, 17.285], [9.468, 2.412, 20.86], [6.972, 4.142, 24.131], [3.01, 5.886, 24.519], [9.41, 5.787, 20.948], [0.253, 4.139, 22.759], [9.637, 2.391, 23.038], [8.46, 7.507, 20.401], [2.974, 0.639, 22.56], [5.5, 4.139, 22.749], [3.011, 2.381, 24.524], [1.754, 6.04, 20.254], [9.638, 5.891, 23.034], [6.776, 2.007, 17.525], [0.568, 2.388, 24.575], [9.37, 2.492, 16.75], [4.151, 2.328, 20.932], [4.865, 9.323, 17.55], [6.688, 8.384, 19.525], [3.073, 10.48, 17.27], [8.085, 4.223, 20.44], [0.04, 9.444, 16.574], [2.673, 0.736, 20.453], [5.501, 7.637, 22.74], [4.383, 5.887, 23.045], [2.978, 7.627, 22.56], [8.259, 2.395, 24.503], [2.656, 7.772, 20.283], [1.566, 2.44, 20.561], [8.525, 6.667, 16.799], [1.72, 7.636, 24.145], [1.718, 4.136, 24.151], [8.228, 4.141, 22.546], [1.331, 2.499, 15.758], [1.964, 4.677, 16.664], [8.228, 0.645, 22.546], [6.968, 0.642, 24.129], [6.979, 5.977, 20.369], [8.211, 0.746, 20.477], [8.259, 9.392, 24.496], [2.674, 4.286, 20.371], [5.662, 6.398, 17.206], [5.446, 2.354, 19.301], [2.975, 4.129, 22.567], [0.569, 9.389, 24.572], [4.385, 9.387, 23.037], [6.393, 0.306, 19.581], [1.72, 0.637, 24.147], [6.932, 2.472, 20.656], [0.256, 7.642, 22.751], [5.373, 5.728, 19.198], [5.82, 9.391, 24.559], [8.26, 5.895, 24.498], [9.006, 9.429, 20.976], [8.23, 7.639, 22.543], [1.522, 9.5, 20.546], [4.213, 5.721, 20.924], [5.498, 0.641, 22.744], [0.168, 2.39, 19.036], [0.293, 9.428, 18.543], [7.07, 9.889, 13.406], [3.728, 9.809, 13.075], [4.223, 7.422, 16.972], [7.616, 1.894, 11.952], [7.833, 3.28, 17.356], [4.316, 7.511, 19.091], [5.393, 1.424, 13.671], [10.106, 2.094, 15.075], [8.036, 1.658, 14.635], [1.526, 0.827, 18.467], [0.612, 5.37, 15.461], [7.679, 6.101, 15.611], [10.045, 3.484, 13.916], [1.449, 3.871, 18.45], [3.736, 1.566, 16.281], [9.771, 7.841, 19.004], [7.3, 4.333, 16.115], [2.243, 8.749, 18.274], [9.086, 3.753, 18.738], [6.684, 4.11, 18.759], [5.368, 9.371, 19.291], [2.813, 9.683, 15.486], [7.3, 3.566, 11.373], [7.078, 1.113, 13.438], [5.649, 3.362, 10.7], [7.12, 4.402, 12.684], [2.935, 8.533, 14.118]]}, "structure_after_r2SCAN": {"cell_angstrom": [10.5, 10.5, 30.0], "elements": "O O O O O Si Si O Si Si Si O Si Si O O O Si O Si Si O O Si Si Si O O O O O Si O O O O O O O O Si O O O Si O O O O O O O O Si O O O Si Si O Si Si Si O Si O Si O O O O O Hf O O O Hf O Hf O O O O O O O Hf O O O Hf Hf O O O O Hf O O O O O O Hf Hf O Hf O Hf O O Hf O O Hf Hf O O Hf O Hf O Hf O Hf O Hf O O Hf O Hf O O Hf O O O O O O O Hf Hf O O Ti O V O O Ti O O O V O O O O O O O O V O V V O O V", "tags": "101011000000111100101101001100010011001110100001010111001011010010110110211222221212112212212221212111111112222111222112211211122212121221211211111111111111111111111111111", "positions_angstrom": [[9.092, 7.709, 9.937], [6.463, 9.793, 5.425], [9.431, 8.652, 14.247], [7.145, 3.904, 5.806], [4.485, 3.895, 18.588], [9.387, 0.76, 9.208], [5.062, 9.721, 6.263], [4.737, 3.018, 6.349], [2.286, 0.317, 6.343], [1.471, 7.931, 7.612], [6.609, 5.971, 8.698], [3.157, 4.156, 8.079], [10.48, 5.075, 13.946], [10.808, 9.341, 14.762], [1.17, 8.208, 9.147], [3.597, 3.918, 15.112], [5.326, 6.929, 8.324], [5.747, 4.28, 6.541], [0.77, 5.584, 12.636], [3.699, 2.698, 7.539], [10.474, 8.5, 10.176], [3.107, 1.694, 13.539], [3.79, 0.089, 5.707], [3.174, 2.367, 15.015], [8.681, 3.822, 6.374], [6.807, 9.943, 8.692], [10.048, 10.07, 10.094], [7.842, 7.696, 12.194], [4.597, 8.189, 6.153], [6.177, 4.528, 8.092], [0.676, 4.201, 8.718], [4.372, 2.565, 10.284], [8.748, 3.639, 7.994], [8.982, 10.395, 5.486], [9.006, 5.758, 14.198], [6.874, 6.268, 10.261], [1.889, 9.407, 7.054], [8.011, 6.479, 7.977], [9.923, 2.129, 9.866], [7.728, 0.719, 9.178], [2.183, 4.416, 9.417], [4.516, 2.015, 8.758], [1.428, 8.392, 14.054], [9.978, 0.842, 7.702], [9.97, 1.032, 6.086], [5.452, 10.163, 7.802], [8.366, 7.775, 5.663], [2.924, 3.337, 10.427], [2.732, 6.909, 7.359], [0.636, 7.888, 11.503], [0.962, 0.732, 5.479], [2.945, 7.216, 12.46], [4.385, 1.28, 11.255], [1.637, 6.61, 11.723], [9.45, 2.54, 5.727], [2.49, 1.681, 7.216], [7.132, 7.561, 14.729], [7.912, 9.303, 6.004], [7.622, 7.697, 10.608], [6.726, 8.932, 9.984], [9.066, 6.73, 6.718], [7.978, 8.406, 13.634], [4.341, 6.862, 7.014], [4.889, 5.607, 6.109], [4.238, 0.822, 12.792], [9.337, 5.275, 6.036], [9.72, 3.624, 9.278], [4.309, 7.474, 14.707], [0.046, 7.358, 7.048], [2.049, 5.772, 10.33], [8.797, 4.293, 10.466], [7.828, 9.237, 7.638], [9.987, 9.272, 22.655], [10.79, 0.384, 14.193], [9.833, 0.521, 18.606], [0.599, 0.522, 22.376], [7.318, 7.521, 23.746], [6.167, 2.272, 24.185], [4.727, 2.27, 22.666], [3.359, 9.263, 24.128], [4.625, 9.236, 20.405], [0.914, 5.772, 24.191], [4.402, 0.572, 18.617], [6.167, 5.775, 24.185], [3.351, 6.165, 16.918], [9.785, 2.312, 20.484], [7.319, 4.022, 23.751], [3.357, 5.766, 24.139], [9.727, 5.664, 20.571], [0.6, 4.02, 22.379], [9.984, 2.272, 22.658], [8.8, 7.388, 20.012], [3.322, 0.52, 22.18], [5.847, 4.02, 22.37], [3.358, 2.262, 24.144], [2.116, 5.943, 19.892], [9.985, 5.772, 22.654], [7.116, 1.841, 17.213], [0.915, 2.269, 24.195], [9.735, 2.316, 16.546], [4.473, 2.204, 20.554], [5.199, 9.199, 17.14], [7.076, 8.29, 19.076], [3.346, 10.338, 16.974], [8.396, 4.118, 20.08], [0.45, 9.427, 16.366], [2.983, 0.648, 20.106], [5.848, 7.518, 22.36], [4.73, 5.768, 22.665], [3.324, 7.508, 22.18], [8.606, 2.275, 24.123], [3.044, 7.658, 19.902], [1.882, 2.344, 20.228], [8.776, 6.505, 16.705], [2.067, 7.517, 23.765], [2.065, 4.017, 23.771], [8.575, 4.022, 22.166], [1.604, 2.496, 15.552], [2.26, 4.647, 16.382], [8.574, 0.526, 22.166], [7.316, 0.522, 23.749], [7.302, 5.878, 19.936], [8.526, 0.635, 20.113], [8.606, 9.272, 24.116], [2.998, 4.167, 20.004], [6.101, 6.21, 16.773], [5.769, 2.193, 18.934], [3.322, 4.009, 22.187], [0.916, 9.269, 24.192], [4.732, 9.268, 22.657], [6.723, 0.185, 19.241], [2.067, 0.518, 23.767], [7.246, 2.355, 20.295], [0.603, 7.522, 22.371], [5.686, 5.574, 18.797], [6.167, 9.272, 24.179], [8.607, 5.776, 24.118], [9.396, 9.313, 20.561], [8.577, 7.52, 22.164], [1.859, 9.385, 20.242], [4.563, 5.611, 20.53], [5.845, 0.522, 22.364], [0.475, 2.305, 18.674], [0.597, 9.335, 18.367], [7.395, 9.898, 13.244], [4.012, 9.723, 12.771], [4.678, 7.303, 16.536], [7.703, 1.967, 11.836], [8.15, 3.138, 17.047], [4.716, 7.399, 18.669], [5.601, 1.318, 13.604], [10.4, 2.036, 14.847], [8.277, 1.654, 14.492], [1.859, 0.737, 18.189], [0.823, 5.345, 15.294], [7.851, 6.07, 15.524], [10.236, 3.469, 13.744], [1.773, 3.808, 18.151], [3.981, 1.524, 16.107], [10.147, 7.675, 18.648], [7.638, 4.195, 15.828], [2.572, 8.647, 18.008], [9.405, 3.693, 18.385], [6.992, 3.957, 18.401], [5.711, 9.234, 18.896], [3.151, 9.632, 15.157], [7.332, 3.652, 11.34], [7.299, 1.111, 13.316], [5.684, 3.478, 10.657], [7.172, 4.443, 12.679], [3.215, 8.471, 13.811]]}, "run_times": ["melt and quench of 2 cells with the learned potential PET-MAD, 64 runs (171 atoms): 2,806 to 5,474 s each on 4 vCPUs (AMD EPYC, Intel Xeon).", "r²SCAN relaxation, 127 runs (171 atoms): 115 to 875 s each on 16 vCPUs (AMD EPYC, Intel Xeon).", "HSE06 single point, 4 runs (171 atoms): 516 to 1,240 s each on 16 vCPUs (AMD EPYC, Intel Xeon)."]}